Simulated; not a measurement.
{"formula": "Zr2Ta3Si4", "space_group": "P2_1/c", "property": "Bader charges", "method": {"name": "r²SCAN, with Bader's analysis of the density", "program": "our DFT code", "known_error": "In our tests on over 100 crystals, our DFT code's and VASP's mean charges of an element differed by 0.01 e in the median, and by about 0.3 e at most, in perchlorates, where our DFT code's match a calculation with all the electrons."}, "notes": ["Sites are numbered by element in the order of the structure's list, and are given only where an element's atoms differ by 0.05 e or more.", "A Bader charge is not an oxidation state: in a salt it's usually smaller, and in an alloy it also counts how the atoms share the space.", "Our own script averages the atoms' charges, and gives any maximum of the density on a bond between two like atoms of a non-metal or metalloid to those atoms.", "Electrons between the atoms, as in an electride, count as an atom's unless the density has a maximum there.", "The values leave out spin–orbit coupling."], "structure": {"cell": {"a": 6.853, "b": 6.851, "c": 6.703, "beta": 109.27}, "sites": [["Zr", "4e", 0.3115, 0.1708, 0.4386], ["Ta", "2a", 0, 0, 0], ["Ta", "4e", 0.2481, 0.6767, 0.2537], ["Si", "4e", 0.0093, 0.1258, 0.629], ["Si", "4e", 0.4236, 0.5348, 0.6433]], "relaxed_in": "r²SCAN", "starting_structure": "a calculated one from the Alexandria database"}, "values": {"mean_charges_e": {"Zr": 1.45, "Ta": 0.78, "Si": -1.31}, "charges_of_unlike_sites_e": {"Si1": -1.27, "Si2": -1.35}, "mean_basin_volumes_Å3": {"Zr": 14.3, "Ta": 15.4, "Si": 18.4}}, "ground_state": {"method": "r²SCAN", "program": "our DFT code", "energy_above_hull_meV_per_atom": 0, "magnetic_order": "none"}, "run_times": {"this_property": ["Our DFT code, r²SCAN single point with Bader charges (18 atoms, 336 k-points): 24 s on 16 vCPUs (Intel Xeon)."]}}